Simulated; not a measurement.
{"formula": "SrMg6Cu6", "space_group": "Immm", "property": "plasma frequency and Fermi velocity", "method": {"name": "r²SCAN", "program": "The DFT code and BoltzTraP2 26.3.1", "known_error": "In our tests on 28 metals, its plasma frequencies missed the measured ones by 13% in the median and were mostly too high, most of all in the magnets Fe and FeSn, at 1.7 and 2.6 times the measured."}, "notes": ["BoltzTraP2 interpolated the bands from 7480 irreducible k-points. The sums over the Fermi surface are at 300 K, without spin–orbit coupling. The plasma frequency is Drude's, unscreened. All electrons are taken to have one mean free path λ, which isn't calculated. Correlations that make electrons heavier are left out."], "values": {"plasma_frequency_eV": 5.28, "rms_fermi_velocity_1e5_m_per_s": 6.63, "resistivity_times_mean_free_path_1e-16_ohm_m2": 12.8, "lowest_plasma_frequency_eV": 5.12, "highest_plasma_frequency_eV": 5.43, "resistivity_times_mean_free_path_along_best_axis_1e-16_ohm_m2": 12.4, "resistivity_times_mean_free_path_along_worst_axis_1e-16_ohm_m2": 13.1}, "structure": {"cell": {"a": 5.198, "b": 9.242, "c": 9.312}, "sites": [["Sr", "2a", 0, 0, 0], ["Mg", "4g", 0, 0.3404, 0], ["Mg", "4i", 0, 0, 0.3503], ["Mg", "4j", 0.5, 0, 0.1975], ["Cu", "4h", 0, 0.2672, 0.5], ["Cu", "8k", 0.25, 0.25, 0.25]], "relaxed_in": "r²SCAN", "starting_structure": "a calculated one from the Alexandria database"}, "ground_state": {"method": "r²SCAN", "program": "dft", "energy_above_hull_meV_per_atom": 74, "magnetic_order": "none"}, "notes_on_the_results": {"notes": ["The plasma frequency is 5.43 eV along c, 5.28 along b and 5.12 along a, with a root mean square of 5.28. On their own k-mesh, these sums have 0.42 states per eV and atom at the Fermi level.", "The resistivity times λ is 12.4 × 10⁻¹⁶ Ω m² along c, 12.8 along b and 13.1 along a, with a harmonic mean of 12.8."]}, "run_times": {"this_property": ["r²SCAN single point with band energies, 21 runs (13 atoms, 180 k-points): from 5 s (bands at 59 k-points) to 1.9 min (bands at 935 k-points) on 16 vCPUs, summing to 12 min.", "BoltzTraP2, band interpolation and Boltzmann transport, 5 runs (13 atoms, 8 bands): from 7 s (59 irreducible k-points) to 85 s (2,811 irreducible k-points) on 4 vCPUs (AMD EPYC), summing to 2.3 min.", "BoltzTraP2, band interpolation and Boltzmann transport (13 atoms, 8 bands, 7,480 irreducible k-points): 4.0 min on 32 vCPUs (AMD EPYC).", "Together these used 5.6 vCPU-hours."]}}